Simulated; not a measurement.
{"formula": "RbFe2Se3", "space_group": "Cmcm", "property": "magnetic ordering temperature, exchange couplings and magnons", "method": {"name": "r²SCAN linear response, with a classical Monte Carlo", "program": "The DFT code and UppASD 6.0.2", "known_error": "On insulators it came within a fifth of the measured ordering temperature for 10 of 16 in our first test, but within a quarter for only 3 of 11 in a second, where it gave 0.5 to 5 times the measured one."}, "notes": ["The spins are turned slightly, with all the electrons free to relax, and the energy is mapped on E = −Σ J e·e over pairs of unit vectors, so a positive J favours parallel spins.", "The response is on a k-mesh of 32 points, with 252 empty bands and a smearing of 0.05 eV.", "The Curie–Weiss temperature is much rougher than an ordering temperature, and can have the wrong sign where couplings compete.", "A coupling's neighbours are the number of such pairs that an atom of its first site has, on average.", "With the same couplings, quantum spins S would have mean-field and Curie–Weiss temperatures (S + 1)/S times as large as these classical ones.", "For Cr, Mn, Fe and Ni, r²SCAN's couplings are about 1.1 to 1.7 times too strong (judging by Alaei et al., arXiv:2504.15764). Classical spins order too low, which partly hides that in the temperature.", "The remaining notes are on the crystal's structure and ground state.", "Without a U, the gap in r²SCAN+rVV10 of a compound with moments on an open d shell can be several times too narrow.", "r²SCAN+rVV10 can choose the wrong magnetic order, or give one to a crystal that really has none."], "caution": "Some of these results are doubtful; see the notes after them.", "values": {"neel_temperature_K": null, "mean_field_temperature_K": 1770, "curie_weiss_temperature_K": -1260, "model_keeps_the_order": true, "magnon_bandwidth_meV": 276, "fastest_magnon_speed_km_per_s": 86, "mean_spins_with_what_they_induce_μB": {"Fe": 3.75}, "chief_couplings": [{"pair": "Fe–Fe", "distance_Å": 2.69, "neighbours": 1, "spins": "parallel", "J_meV": 76.8}, {"pair": "Fe–Fe", "distance_Å": 2.85, "neighbours": 2, "spins": "opposed", "J_meV": -160.9}, {"pair": "Fe–Fe", "distance_Å": 3.92, "neighbours": 2, "spins": "opposed", "J_meV": -31.0}, {"pair": "Fe–Fe", "distance_Å": 5.69, "neighbours": 2, "spins": "parallel", "J_meV": -6.4}, {"pair": "Fe–Fe", "distance_Å": 6.71, "neighbours": 1, "spins": "opposed", "J_meV": -4.3}, {"pair": "Fe–Fe", "distance_Å": 8.0, "neighbours": 4, "spins": "half opposed", "J_meV": -0.8}, {"pair": "Fe–Fe", "distance_Å": 8.0, "neighbours": 4, "spins": "half opposed", "J_meV": 0.1}]}, "structure": {"cell": {"a": 9.405, "b": 11.617, "c": 5.692}, "sites": [["Rb", "4c", 0, 0.1645, 0.25], ["Fe", "8e", 0.357, 0, 0], ["Se", "4c", 0, 0.6246, 0.25], ["Se", "8g", 0.2207, 0.8846, 0.25]], "relaxed_in": "r²SCAN+rVV10", "starting_structure": "a calculated one from the Materials Project"}, "measured": ["The measured magnetic order is antiferromagnetic, in stripes, with ferromagnetic rungs and antiferromagnetic legs, at 5 K, by neutron scattering, on a powder (Wang et al., arXiv:1607.00639, 2016).", "A real order can be non-collinear, or repeat over a longer distance than any of the few arrangements that are calculated."], "ground_state": {"method": "r²SCAN+rVV10", "program": "dft", "energy_above_hull_meV_per_atom": 0, "magnetic_order": "antiferromagnetic"}, "notes_on_the_results": {"notes": ["In this calculation it is an insulator.", "All of one atom's couplings add up to: Fe +458 meV. In such a sum each counts as positive where it favours this order. The model fades them out between 7 and 14 Å, and each sum is of the faded ones, though the chief couplings are given whole. In the model, parallel spins lie 392 meV per spin above this order, with the structure held.", "This order isn't quite stable in the model, but cooling it in UppASD finds nothing that is lower by a thousandth of its energy.", "In a classical Monte Carlo (UppASD) it orders at 217 K, against 1770 K in mean field. Its couplings of over a twentieth of the strongest join the spins only into chains. The Monte Carlo's figure then rests on what little holds the order together, and on the shape of the sample that was simulated, so it isn't given as a value. Whether and where the real crystal orders would also depend on quantum fluctuations and on the anisotropy, which is left out.", "The magnons are from linear spin-wave theory without anisotropy. The long waves' speed in the slowest direction couldn't be settled."]}, "run_times": {"this_property": ["r²SCAN single point (24 atoms, 32 k-points, spin-polarised, light settings): 12 s on 16 vCPUs (AMD EPYC).", "r²SCAN single point with exchange couplings (24 atoms, 32 k-points, spin-polarised): 28 min on 16 vCPUs (Intel Xeon).", "UppASD, classical Heisenberg Monte Carlo temperature scan with the model's ground state and spin waves (8 spins and 580 couplings per cell, supercells of some thousands of spins): 43 s on 16 vCPUs (Intel Xeon).", "Together these used 7.7 vCPU-hours."]}}